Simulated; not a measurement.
{"property": "XPS core-level shifts at a defect", "host": "bulk 2H-MoS₂", "formula": "MoS2", "space_group": "P6_3/mmc", "defect": "O on a site of S next to Ti on a site of Mo", "symbol": "O_S–Ti_Mo(0)", "charge": 0, "series": ["Core-level shifts of the host's atoms around a guest on a site of S next to Ti on a site of Mo in bulk 2H-MoS₂"], "method": "Every value is calculated by DFT, and not measured, in the plane-wave PAW program VASP 6.6.1. The cell has 120 sites, on the measured lattice (Physical Review B 65, 0921051, 2002), with one mean-value k-point, a cutoff of 410 eV and the PAW files Mo_sv, O, S_GW and Ti_sv. The start is the lowest state of this charge in an earlier search of many sites, shapes and spins, in r²SCAN and HSE06. Its relaxation is in the meta-GGA r²SCAN, as a closed shell. That state's bonds, charges and core levels are used to choose at most three atoms, within 5.5 Å of the defect. On that structure, r²SCAN, the screened hybrid HSE06 and the GGA PBEsol give each one's binding energy as the difference of two total energies (ΔSCF), without and with a whole core hole. Its electron leaves the cell, the valence electrons relax, and the atoms and the other core electrons are held. The hole has no spin, and there is no spin–orbit coupling. Such an energy holds a constant of the PAW file, so only its shift is given, from a reference in the same supercell. Our own code aligns each cell with the perfect one by its far atoms' core levels, and takes out the potential of a charged defect's images, as Kumagai and Oba's point charges (Phys. Rev. B 89, 195205) in the crystal's calculated static permittivity. Bader charges are from critic2, with the smooth valence density summed in the whole density's basins, so they can differ from all-electron ones. The warm-ups start from neutral atoms' density, which in a charged cell draws a harmless warning from VASP's mixer (BRMIX).", "definitions": "A positive shift is to a higher binding energy. It's that between two peaks of one sample, with one Fermi level, in the limit of few defects. A defect that moves the Fermi level also moves all the peaks together, which isn't counted. A charged defect's own potential is counted, with no screening by free carriers or by a nearby defect of the other sign. The initial-state part is from the Kohn–Sham core level in the ground state, and the screening part is the rest, which is negative where the electrons screen the hole better than at the reference. The final state is the one that an SCF with a closed shell reached, and there are no satellites, widths or intensities. Few atoms lie beside a dilute defect, so a shift doesn't show that its peak could be seen. A small v is a vacancy.", "lab_check": "This method missed its lab check, whose mark was a mean miss of 25%. On 36 shifts of a host's atom with one or two known bonds changed, r²SCAN's mean miss was 0.63 eV, or 56% of the measured shifts' mean size (59% in HSE06 and 52% in PBEsol). Of the 34 that were measured at 0.3 eV or more, it gave 33 the right sign and 1 almost no shift, but it gave the smaller shift of Si–H in silicon the wrong sign. All are lines of O, C, Si, Ge or As, so no metal's line was checked, and none was measured at a lone defect in a bulk crystal. They are of the same bond at a surface, at an interface or in a film, where its strain, screening and charge differ. Our shift was too large in 13 of the 14 where our defect was charged (mostly O–H), and too small in 15 of the 22 where it was neutral. On 6 shifts between two forms of a guest, mostly in heavily doped or implanted samples, r²SCAN's mean miss was 2.55 eV (89%), with every sign right. Most of that miss is from two shifts in SiO₂ between forms of opposite charge, which it made about 2.5 times too large.", "known_error": "In our tests in r²SCAN, a cell about twice as large moved 35 shifts at 16 charged defects by a mean 0.02 eV (1.5% of their mean size) and at most 0.08, and 12 shifts at 6 neutral ones by a mean 0.04 eV (6%) and at most 0.15, at a deep defect in silicon. A cutoff of 600 eV with harder PAW files for the light elements moved 20 shifts by a mean 0.01 eV (0.7%). Like atoms' core levels in the perfect cells differ by up to 0.04 eV, and mostly by under 0.01, so a shift of under 0.1 eV means little. Searching 61 defects again, with three times the random moves, found a lower state at 7 of their 183 stable charges (4%).", "notes": ["In our test on one pair of gas molecules, the frozen core of this PAW file for Mo made the Mo 3d shift 7% larger than all-electron ΔSCF's in PySCF."], "lines": [{"line": "O 1s", "atom": "O1", "which": "the defect's own O", "neighbours_in_r²SCAN": "1 Ti at 2.00 Å and 2 Mo at 2.05 Å", "Bader_charge_in_r²SCAN_e": -1.07, "against": "the line of O_S(0) in the same crystal", "no_value": {"r²SCAN": "With the core hole, the far atoms feel about half of the usual charge or less, by a rough test of ours. So unless a filled defect level is only polarised, the valence band may have given the defect much of an electron, leaving a hole spread over the cell, whose energy this cell can't give."}}, {"line": "Ti 2p", "atom": "Ti2", "which": "the defect's own Ti", "neighbours_in_r²SCAN": "1 O at 2.00 Å and 5 S at 2.42 to 2.44 Å", "Bader_charge_in_r²SCAN_e": 1.7, "against": "the line of Ti_Mo(-2) in the same crystal", "no_value": {"r²SCAN": "With the core hole, holes spilt into the valence band."}}, {"line": "Mo 3d", "atom": "Mo3", "which": "the Mo whose bonds the defect changes most, or one of several such, which is on or near a site of its own, 2.0 Å from the nearest part of the defect", "neighbours_in_r²SCAN": "1 O at 2.05 Å and 5 S at 2.39 to 2.41 Å", "Bader_charge_in_r²SCAN_e": 1.39, "against": "the line of Mo in the perfect crystal", "shift_eV": {"r²SCAN": -0.04, "HSE06": 0.01, "PBEsol": -0.04}, "agreement_between_methods": "The three methods agree that it's within 0.1 eV of zero. They span 0.05 eV.", "parts_in_r²SCAN_eV": {"initial_state": 0.04, "screening": -0.08}, "alignment_and_images_included_in_r²SCAN_eV": -0.14, "reference_sites_in_r²SCAN": [{"neighbours": "6 S at 2.40 Å", "Bader_charge_e": 1.26}]}], "structure_in_r²SCAN": {"shape": "One O lies 0.56 Å from a 3-fold site of S, with 1 Ti at 2.00 Å and 2 Mo at 2.05 Å. One Ti lies on a 6-fold site of Mo, with 1 O at 2.00 Å, 5 S at 2.42 to 2.44 Å and 2 Mo at 3.03 Å. Those two atoms are 2.00 Å apart.", "largest_force_eV_per_Å": 0.02, "triplet_above_the_closed_shell_at_this_structure_and_k_point_eV": 0.33, "nearest_and_most_shifted_atoms": {"columns": "atom, x, y and z (Å from the defect's middle), Bader charge (e), and initial-state shift (eV; Mo 3d, O 1s, S 2p and Ti 2p) from its own site in the perfect crystal, or for one of the defect's own atoms from its reference", "rows": ["O1 0.748 -0.434 -0.497 -1.07 -0.39", "Ti2 -0.748 0.434 0.497 +1.70 +1.22", "Mo3 0.766 -2.193 0.548 +1.39 +0.04", "Mo4 2.281 0.432 0.547 +1.40 +0.04", "S5 -0.813 2.301 -1.042 -0.72 -0.52", "S6 -2.398 -0.442 -1.042 -0.72 -0.52", "S7 -0.836 2.321 2.013 -0.71 -0.51", "S8 -2.429 -0.431 2.014 -0.71 -0.51", "S9 0.763 -0.440 2.197 -0.69 -0.65", "S10 -0.802 -3.107 -1.044 -0.64 -0.17", "S11 2.295 2.252 -1.044 -0.64 -0.17", "S12 3.857 -0.440 -1.043 -0.63 -0.13", "S13 2.306 -3.133 -1.041 -0.63 -0.12", "Mo14 -2.437 -2.270 0.492 +1.26 -0.20", "Mo15 0.753 3.251 0.491 +1.26 -0.20", "Mo16 -2.412 3.253 0.475 +1.28 -0.12"]}, "references": {"O_S(0)": "One O lies 0.50 Å from a 3-fold site of S, with 3 Mo at 2.06 to 2.07 Å.", "Ti_Mo(-2)": "One Ti lies on a 6-fold site of Mo, with 6 S at 2.40 Å."}, "primitive_cell_Å": ["3.1690 0.0000 0.0000", "-1.5845 2.7444 0.0000", "0.0000 0.0000 12.3240"], "supercell_matrix": [[4, 0, 0], [0, -1, -1], [3, 5, 0]], "nearest_image_Å": 12.7}, "run_times": ["r²SCAN relaxation in VASP, with core levels and a triplet's single point, 3 runs (120 atoms): 578 to 781 s each on 16 vCPUs (AMD EPYC, Intel Xeon).", "r²SCAN relaxation of the perfect cell in VASP, with core levels (120 atoms): 295 s on 16 vCPUs (AMD EPYC).", "r²SCAN single point in VASP, and its Bader charges in critic2, 4 runs (120 atoms): 214 to 639 s each on 16 vCPUs (AMD EPYC).", "r²SCAN single points without a core hole and with each, in VASP, from a semilocal warm-up, 5 runs (120 atoms): 505 to 1,280 s each on 16 vCPUs (AMD EPYC, Intel Xeon).", "HSE06 single point without a core hole, in VASP, from a semilocal warm-up, 2 runs (120 atoms): 1,136 to 1,629 s each on 16 vCPUs (AMD EPYC, Intel Xeon).", "HSE06 single point with a core hole, in VASP, from a semilocal warm-up, 2 runs (120 atoms): 1,599 to 1,817 s each on 16 vCPUs (AMD EPYC, Intel Xeon).", "PBEsol single points without a core hole and with each, in VASP, from a semilocal warm-up, 2 runs (120 atoms): 425 to 727 s each on 16 vCPUs (AMD EPYC, Intel Xeon).", "PBEsol single point without a core hole, in VASP, from a semilocal warm-up (120 atoms): 118 s on 16 vCPUs (AMD EPYC)."]}